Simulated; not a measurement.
{"formula": "SrZrRuO6", "space_group": "P-31c", "property": "Bader charges", "method": {"name": "r²SCAN, with Bader's analysis of the density", "program": "our DFT code", "known_error": "In our tests on over 100 crystals, our DFT code's and VASP's mean charges of an element differed by 0.01 e in the median, and by about 0.3 e at most, in perchlorates, where our DFT code's match a calculation with all the electrons."}, "notes": ["A Bader charge is not an oxidation state: in a salt it's usually smaller, and in an alloy it also counts how the atoms share the space.", "Our own script averages the atoms' charges, and gives any maximum of the density on a bond between two like atoms of a non-metal or metalloid to those atoms.", "Electrons between the atoms, as in an electride, count as an atom's unless the density has a maximum there.", "The remaining notes are on the crystal's structure and ground state.", "Without a U, r²SCAN can turn an insulating oxide or halide with moments into a metal.", "r²SCAN can give a metal moments that are too large, or that the real one lacks, and can choose the wrong order."], "caution": "The crystal's structure or ground state is in some doubt; see the notes after the results.", "structure": {"cell": {"a": 5.341, "c": 10.542}, "sites": [["Sr", "2b", 0, 0, 0], ["Zr", "2c", "1/3", "2/3", 0.25], ["Ru", "2d", "2/3", "1/3", 0.25], ["O", "12i", 0.024, 0.386, 0.6471]], "relaxed_in": "r²SCAN", "starting_structure": "a calculated one from the Alexandria database"}, "values": {"mean_charges_e": {"Sr": 1.7, "Zr": 2.65, "Ru": 2.27, "O": -1.1}, "mean_basin_volumes_Å3": {"Sr": 17.7, "Zr": 10.2, "Ru": 9.3, "O": 15.5}}, "ground_state": {"method": "r²SCAN", "program": "our DFT code", "energy_above_hull_meV_per_atom": 115, "magnetic_order": "ferromagnetic"}, "notes_on_the_results": {"notes": ["The remaining notes are on the crystal's structure and ground state.", "The Ru ions lie on a symmetry axis and, by a rough count from the net moment, may have their d level partly filled. Uniform strains that split it led to no clearly lower state, but no run started from a Jahn–Teller distortion that alternates from ion to ion. So r²SCAN could have missed a gap that needs such a distortion, or an order of the orbitals or charges.", "The ground state leaves out spin–orbit coupling, which is strong on Ru, and can change or remove the moments, and with them the order and any gap."]}, "run_times": {"this_property": ["Our DFT code, r²SCAN single point with Bader charges (18 atoms, 600 k-points, spin-polarised): 40 s on 16 vCPUs (AMD EPYC)."]}}